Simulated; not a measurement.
{"formula": "BaNiO2", "space_group": "Cmcm", "property": "self-trapping of a carrier as a small polaron", "of": {"carrier": "hole"}, "method": {"name": "r²SCAN supercell at one k-point, searched from several distortions in PBEsol, with the carrier's self-interaction avoided by taking its energy from an orbital of the distorted, neutral cell and its forces from a run with a twentieth of it, and corrected for the cell's size", "program": "VASP 6.6.1, with our DFT code for the permittivities, and pydefect 0.10.1 for the correction", "known_error": "In 34 cases in oxides and halides, of which only three were free holes, it agreed with measurement on whether a carrier traps itself."}, "caution": "Some of these results are doubtful; see the notes after them.", "structure": {"cell": {"a": 5.707, "b": 9.254, "c": 4.75}, "sites": [["Ba", "4c", 0, 0.3449, 0.25], ["Ni", "4a", 0, 0, 0], ["O", "8g", 0.2192, 0.0795, 0.25]], "relaxed_in": "r²SCAN", "starting_structure": "a calculated one from the Materials Project"}, "values": {"trapping_energy_eV": null}, "ground_state": {"method": "r²SCAN", "program": "our DFT code", "energy_above_hull_meV_per_atom": 0, "magnetic_order": "none"}, "notes_on_the_results": {"notes": ["The supercell has 48 atoms, and its images lie 9.5 Å apart. In that cell, at one mean-value k-point, away from Γ, VASP relaxed five starting distortions with PBEsol. In r²SCAN, at that k-point, the undistorted cell's highest filled orbital is 90% on Ni and 9% on O, counting only what lies within spheres about the atoms. The hole's level is the energy of the highest filled orbital of the distorted, neutral cell.", "Self-trapping energy: not settled, since from one starting structure its level reached the other band edge, which a semilocal gap puts too near, and the method can't follow it there.", "The remaining notes are on the crystal's structure and ground state.", "At its size, the gap in r²SCAN is typically 20 to 40% too narrow, by our tests, and can be under half the real one."]}, "run_times": {"this_property": ["Our DFT code, r²SCAN single point (8 atoms, 72 k-points): 6 s on 4 vCPUs (AMD EPYC).", "Our DFT code, r²SCAN DFPT Γ-point phonons, permittivity and Born charges with their ground state (8 atoms, 216 k-points, further k-points of its own for the field's response): 41 s on 16 vCPUs (AMD EPYC).", "Our DFT code, r²SCAN DFPT Γ-point phonons with their ground state (8 atoms, 756 k-points): 35 s on 16 vCPUs (AMD EPYC)."]}}